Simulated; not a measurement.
{"material": "amorphous Ta₆₀Ba₄₀ oxide", "family": "optical oxide films and glasses", "design": {"base": "Ta", "second": "Ba", "second_percent": 40, "third": null, "third_percent": 0, "fourth": null, "fourth_percent": 0}, "nominal_atomic_percent": {"Ba": 13.79, "O": 65.52, "Ta": 20.69}, "method": "One cell of this glass, which learned potentials quenched from the melt and DFT then relaxed. One cell's values scatter about the glass's. Springs kept the hot anions from pairing. So fast a quench leaves more disorder than a real glass has, and the composition may really crystallise or unmix. VASP then calculated the cells in r²SCAN+rVV10 at one k-point, without spin. A cell counts as relaxed if no force is over 0.15 eV/Å. A learned potential proposes how the ions follow a strain or a field, and directions in which it slides are pinned. That can leave one cell's modulus a fifth too high. The moduli are Voigt's averages, an upper bound. Neighbours are counted within 1.32 times the cation's usual distance to its three nearest anions, and their means are over the cations. The mean bond length averages each kind of bond's median. The formation energy is from the elements' crystals and molecules, whose runs had their own cutoff and k-meshes, with no correction. The electrons' responses are plain r²SCAN's. The spectrum is of independent electrons on a finer mesh, with the empty bands raised by HSE06's shift. Tauc's line is fitted where α is 30,000 to 200,000 per cm, and no gap is given where it ends well below the cells' lowest transitions. The index is at 633 nm, from ε∞ in a finite field, with that spectrum's dispersion.", "check_against_measurements": {"summary": "Against measurements on dense films and bulk glasses of oxides and oxynitrides, this method's mean error, and its root-mean-square error in a change, were: density 1% low and 5% (45 cases); Young's modulus 18% low and 21% (29 cases); index 1% high and 3% (34 cases); dielectric constant κ 3% low and 37% (76 cases); Tauc gap 13% low and 23% (31 cases, and 1 with no value). Over amorphous materials of all sorts, they were 1% high and 2% for 50 bond lengths, and 1% high and 13% for 53 coordination numbers. No formation energy or thermal conductivity was compared.", "properties": {"density": {"bar": "met", "least_change_taken_as_resolved": "12%"}, "Young's modulus": {"bar": "missed, with an error in a change of 21% (23% among films), against a bar of 11% and 64% for predicting no change", "least_change_taken_as_resolved": "26%"}, "refractive index": {"bar": "missed, with an error in a change of 4.1% among films, against a bar of 3.5% and 19% for predicting no change", "least_change_taken_as_resolved": "7%"}, "dielectric constant κ": {"bar": "missed, with an error in a change of 37% (45% among films), against a bar of 15% and 90% for predicting no change", "least_change_taken_as_resolved": "57%"}, "Tauc gap": {"bar": "missed, with an error in a change of 23%, against a bar of 9% and 39% for predicting no change", "least_change_taken_as_resolved": "26%"}, "mean bond length": {"bar": "missed, with an error in a change of 2.7% among films, against a bar of 2% and 22% for predicting no change", "least_change_taken_as_resolved": "4%"}, "mean coordination number": {"bar": "missed, with an error in a change of 13% (15% among films), against a bar of 10% and 69% for predicting no change", "least_change_taken_as_resolved": "17%"}}}, "atoms_in_the_cell": {"Ba": 13, "O": 63, "Ta": 20}, "density_g_per_cm3": 6.706, "youngs_modulus_gpa": 59.845, "mean_coordination": 6.121, "mean_bond_length_angstrom": 2.306, "formation_energy_ev_per_atom": -3.191, "bulk_modulus_gpa": 52.974, "shear_modulus_gpa": 22.812, "failures": [], "structure_from_the_learned_potential": {"cubic_cell_side_angstrom": 11.766, "positions_angstrom": {"Ba": [[8.637, 10.34, 4.17], [2.474, 6.823, 5.306], [1.69, 6.701, 11.756], [3.989, 3.353, 5.994], [5.832, 5.464, 11.367], [0.945, 9.227, 8.335], [0.614, 9.141, 3.451], [6.749, 2.192, 8.548], [8.914, 6.101, 2.804], [10.888, 1.234, 9.447], [6.613, 1.913, 3.379], [0.079, 4.052, 6.879], [5.754, 10.273, 11.499]], "O": [[0.048, 7.079, 9.905], [8.961, 10.319, 11.184], [11.035, 2.003, 0.148], [8.627, 3.552, 4.227], [7.073, 5.577, 4.568], [10.593, 4.152, 2.004], [1.784, 2.062, 5.233], [6.497, 8.515, 6.968], [5.129, 4.484, 8.49], [10.272, 6.068, 8.066], [8.616, 2.533, 10.631], [11.371, 3.62, 4.396], [3.344, 11.492, 0.325], [4.154, 1.531, 7.761], [0.066, 1.619, 2.839], [2.731, 8.769, 1.433], [9.01, 8.398, 8.015], [4.317, 9.988, 6.18], [9.158, 3.405, 7.218], [8.081, 6.152, 9.782], [4.798, 3.678, 3.553], [7.289, 8.864, 9.78], [1.628, 4.492, 1.477], [2.218, 9.212, 10.602], [1.884, 11.563, 8.816], [3.456, 1.882, 10.597], [9.686, 7.625, 11.378], [8.034, 4.518, 0.845], [0.167, 6.443, 3.173], [4.892, 6.44, 6.205], [3.316, 8.86, 3.977], [9.53, 0.979, 4.452], [7.653, 6.103, 7.023], [5.412, 7.829, 0.778], [3.377, 5.839, 10.141], [3.567, 0.172, 4.053], [3.834, 6.179, 2.368], [3.18, 7.856, 7.794], [8.453, 7.947, 5.245], [5.77, 7.975, 3.876], [0.131, 9.054, 0.774], [6.652, 3.19, 6.13], [5.024, 9.986, 2.392], [2.843, 2.065, 2.251], [6.288, 11.178, 4.469], [0.861, 11.248, 4.772], [9.807, 5.588, 5.473], [5.432, 7.23, 8.903], [4.279, 3.638, 0.782], [9.32, 8.645, 2.208], [10.189, 11.064, 1.671], [2.531, 5.172, 7.296], [1.281, 11.332, 2.062], [5.579, 1.132, 0.994], [0.501, 11.473, 11.414], [2.179, 4.527, 3.975], [10.444, 4.703, 10.931], [9.067, 2.07, 1.896], [1.277, 2.519, 8.529], [4.776, 10.146, 9.059], [8.022, 11.574, 8.682], [11.367, 7.995, 6.007], [10.599, 10.479, 8.945]], "Ta": [[0.443, 4.66, 2.95], [8.13, 4.292, 5.982], [4.391, 8.14, 2.286], [11.503, 0.518, 1.224], [4.592, 10.426, 4.287], [2.709, 1.399, 8.892], [10.038, 2.446, 3.53], [1.922, 10.222, 0.288], [3.464, 4.259, 2.451], [3.875, 1.649, 0.684], [7.313, 7.374, 8.596], [9.375, 3.346, 0.314], [3.906, 5.858, 8.4], [8.833, 10.076, 9.256], [9.782, 7.177, 6.449], [1.696, 0.844, 3.921], [4.718, 8.98, 7.72], [6.456, 7.1, 5.405], [10.176, 6.28, 9.991], [10.025, 9.207, 0.622]]}}, "structure_relaxed_by_dft": {"cubic_cell_side_angstrom": 11.666, "positions_angstrom": {"Ba": [[8.52, 10.198, 4.007], [2.386, 6.82, 5.322], [1.616, 6.609, 0.017], [3.904, 3.294, 6.022], [5.781, 5.357, 11.296], [0.996, 9.242, 8.134], [0.557, 9.079, 3.421], [6.789, 2.113, 8.443], [8.755, 6.023, 2.71], [10.972, 1.138, 9.303], [6.45, 1.81, 3.5], [0.1, 3.97, 6.88], [5.75, 10.225, 11.434]], "O": [[0.237, 6.935, 9.607], [8.828, 10.485, 11.069], [11.23, 2.097, 0.055], [8.454, 3.506, 4.061], [6.955, 5.553, 4.498], [10.486, 4.105, 2.031], [1.713, 2.067, 5.23], [6.445, 8.438, 6.957], [5.066, 4.398, 8.406], [10.196, 5.944, 7.902], [8.798, 2.496, 10.415], [11.213, 3.581, 4.441], [3.16, 11.468, 0.268], [4.198, 1.337, 7.639], [0.095, 1.661, 2.891], [2.701, 8.754, 1.349], [8.963, 8.227, 7.958], [4.18, 9.813, 6.178], [9.066, 3.341, 7.068], [8.051, 6.051, 9.741], [4.752, 3.667, 3.615], [7.212, 8.779, 9.691], [1.595, 4.425, 1.52], [2.049, 9.127, 10.467], [1.78, 11.541, 8.99], [3.728, 1.934, 10.483], [9.738, 8.0, 10.766], [7.993, 4.267, 0.843], [0.142, 6.419, 3.161], [4.807, 6.418, 6.198], [3.205, 8.808, 3.909], [9.392, 0.95, 4.435], [7.57, 6.015, 6.943], [5.394, 7.764, 0.781], [3.35, 5.718, 10.149], [3.611, 0.241, 4.092], [3.771, 6.155, 2.379], [3.138, 7.758, 7.84], [8.351, 7.895, 5.17], [5.66, 7.998, 3.886], [0.118, 8.867, 0.855], [6.56, 3.119, 6.015], [4.964, 9.957, 2.385], [2.819, 2.048, 2.301], [6.237, 11.012, 4.547], [0.931, 11.122, 4.781], [9.675, 5.536, 5.331], [5.376, 7.13, 8.889], [4.254, 3.609, 0.848], [9.02, 8.48, 1.856], [10.057, 10.887, 1.831], [2.461, 5.144, 7.267], [1.165, 11.325, 2.008], [5.525, 1.05, 1.1], [0.09, 11.174, 11.393], [2.136, 4.516, 4.034], [10.403, 4.89, 10.944], [9.376, 1.817, 1.725], [1.513, 2.565, 8.467], [4.671, 10.1, 9.052], [7.929, 11.402, 8.495], [11.288, 7.932, 5.903], [10.524, 10.355, 8.778]], "Ta": [[0.425, 4.628, 2.998], [8.022, 4.252, 5.861], [4.308, 8.117, 2.242], [11.244, 0.631, 1.276], [4.531, 10.311, 4.309], [2.843, 1.36, 8.88], [9.945, 2.421, 3.531], [1.746, 10.146, 0.242], [3.43, 4.239, 2.493], [3.852, 1.617, 0.716], [7.263, 7.248, 8.553], [9.481, 3.343, 0.22], [3.837, 5.785, 8.39], [8.768, 9.968, 9.189], [9.699, 7.109, 6.341], [1.714, 0.85, 3.908], [4.679, 8.879, 7.748], [6.363, 7.076, 5.376], [10.187, 6.366, 9.782], [9.955, 9.322, 0.536]]}}, "run_times": ["melt and quench on the learned potential PET-MAD-S 1.6 (with VASP's single points, to correct its pressure), 6 runs (96 to 98 atoms): 9,289 to 18,858 s each on 4 vCPUs (AMD EPYC, Intel Xeon).", "r²SCAN+rVV10 relaxation in VASP, 6 runs (96 to 98 atoms): 705 to 4,515 s each on 16 vCPUs (AMD EPYC).", "r²SCAN response to a field in VASP, 4 runs (96 to 98 atoms): 1,177 to 3,070 s each on 16 vCPUs (AMD EPYC, Intel Xeon).", "r²SCAN+rVV10 force constants in VASP, 4 runs (96 to 98 atoms): 784 to 995 s each on 16 vCPUs (AMD EPYC, Intel Xeon).", "r²SCAN+rVV10 elastic constants in VASP, 6 runs (96 to 98 atoms): 1,180 to 2,281 s each on 16 vCPUs (AMD EPYC, Intel Xeon).", "HSE06 levels in VASP, 4 runs (96 to 98 atoms): 273 to 617 s each on 16 vCPUs (AMD EPYC, Intel Xeon).", "r²SCAN optical spectrum in VASP, 4 runs (96 to 98 atoms): 810 to 1,081 s each on 16 vCPUs (AMD EPYC)."]}